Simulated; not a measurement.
{"material": "ZrO2 with Zn on 3.12% of the cation sites and compensating vacancies on 1.56% of the O sites, as a (001) film at -2% biaxial strain", "wanted": "its permittivity, stiffness and piezoelectric constants", "series": ["ZrO2 with 1 X on cation sites and 1 anion vacancy, in a cell of 32 formula units, as a (001) film at -2% strain: the element X changes", "ZrO2 with 1 Zn on cation sites and 1 anion vacancy, in a cell of 32 formula units, as a (001) film: the strain changes"], "method": "Plane-wave PAW DFT in our DFT code, at 0 K, in a neutral periodic cell of 32 formula units, Zr31ZnO63, with a smooth cutoff centred at 570 eV (510 in HSE06). Structures were searched with the learned potential PET-MAD, and relaxed on the forces of r²SCAN+rVV10. The cations are in one fixed quasi-random arrangement. Vacancies and guest anions are on the lowest sites that a search of each stress-free phase found. The search for the tetragonal phase leans against forms in which Hf and Zr lose their eighth bond, so such a form can lie lower. The film is a bulk cell with no surfaces, whose plane is held at this strain from the same composition's stress-free polar phase (positive is tensile). It can stretch and shear out of that plane. The other phases are clamped to that plane, each in the lowest of the orientations that fit it best. One that wasn't found may last in an orientation that fits less well. Values in r²SCAN, PBEsol and LDA are each relaxed again in that functional, on its own lattice. Gaps are between the last filled and the first empty level on four k-points that include Γ, after a search for lower electronic states, and HSE06's are on the r²SCAN+rVV10 structures. Optical permittivities and Born charges are by perturbation theory, on k-points that our DFT code refines. The ions' harmonic response, the stiffness and the Berry phases are by finite differences on the k-point (¼, ¼, ¼).", "definitions": "Permittivities are relative and at fixed strain, stiffnesses are at fixed field, and piezoelectric constants are the proper ones. All are those of one domain, with no part from moving walls, hopping defects or a change of phase. Axes 1, 2 and 3 are x, y and z, which lie along or near each cell's a, b and c. In the polar phase a is the long axis, and c points along the polarisation as counted from the fluorite structure. The tetragonal phase has a cell like the fluorite's, and its fourfold axis is that of its largest shift, which is usually a. d33f is along the normal of the film, with the plane across it clamped. A mean is a third of the trace. Stiffnesses are the slopes of the stress in the strained state, and C13 is that of σ3. The effective polar frequency is that at which one vibration with all the Born charges' strength would give the ions' part of the permittivity. The shifts are means along axis 3, for a field or a strain along it, and linearity is tested only there. Coordinations are Hoppe's effective ones.", "known_errors": ["Mean errors of r²SCAN+rVV10 against measurements at room temperature, with marks that were set beforehand: monoclinic and polar fluorites' static permittivity, 17% on 4 values (mark 25%); bulk yttria-stabilised zirconia's static permittivity, 21% on 4 values (mark 20%) and 44% on 1 change with doping, which misses; doped tetragonal and cubic films' static permittivity, 41% on 6 values (mark 25%), which misses; yttria-stabilised zirconia's optical permittivity, 9% on 1 value (mark 10%).", "For HfO2 and its alloys alone, the sizes were off by these amounts: static permittivity −31 to +145% (8 values).", "For ZrO2 and its alloys alone, the sizes were off by these amounts: static permittivity −11 to +27% (6 values); optical permittivity +9% (1 value).", "Laboratories differ by up to about half on these permittivities. Stiffnesses, piezoelectric constants, strained films and uncompensated vacancies weren't checked against measurements.", "Against denser k-meshes, in one or two doped cells, the semilocal permittivities, stiffnesses and e33 moved by 0.2% at most, and the shears' e by under 2%, but the one k-point splits tetragonal HfO2's two equal principal values by up to 6%.", "In 16 polar cells VASP, along our DFT code's patterns of shifts, differed on average by 2.9% in the ions' part of ε33, 3.7% in e33 and 0.6% in C33.", "In 3 doped hafnias, the standard deviation between two or three quasi-random arrangements was 0 to 2% in the monoclinic phase's mean static permittivity, 1 to 5% in the polar one's, 18 to 39% in the tetragonal one's and 7 to 43% in e33.", "In 5 doped zirconias, the standard deviation between two or three quasi-random arrangements was 0 to 1% in the monoclinic phase's mean static permittivity, 1 to 10% in the polar one's, 2 to 7% in the tetragonal one's and 3 to 32% in e33."], "doubts": ["Some of these results are doubtful; see the notes after them."], "phases": {"polar orthorhombic (Pca2₁)": {"mean_static_permittivity": {"r²SCAN+rVV10": 24.6, "r²SCAN": 24.8, "PBEsol": 25.7, "LDA": 24.6}, "static_permittivity_normal_to_the_film": {"r²SCAN+rVV10": 29.5, "r²SCAN": 29.0, "PBEsol": 29.8, "LDA": 29.0}, "static_permittivity_11_22_33": {"r²SCAN+rVV10": [20.1, 24.1, 29.5], "r²SCAN": [20.5, 24.8, 29.0], "PBEsol": [21.2, 25.9, 29.8], "LDA": [20.1, 24.6, 29.0]}, "mean_optical_permittivity": {"r²SCAN+rVV10": 5.02, "r²SCAN": 5.0, "PBEsol": 5.48, "LDA": 5.46}, "e33_C_per_m2": {"r²SCAN+rVV10": -0.88, "r²SCAN": -0.68, "PBEsol": -0.84, "LDA": -1.15}, "e31_C_per_m2": {"r²SCAN+rVV10": -0.89, "r²SCAN": -1.04, "PBEsol": -0.82, "LDA": -0.52}, "e32_C_per_m2": {"r²SCAN+rVV10": -2.3, "r²SCAN": -2.12, "PBEsol": -2.13, "LDA": -2.2}, "e15_C_per_m2": {"r²SCAN+rVV10": -0.06, "r²SCAN": -0.09, "PBEsol": -0.06, "LDA": 0.0}, "e24_C_per_m2": {"r²SCAN+rVV10": 0.82, "r²SCAN": 0.8, "PBEsol": 0.85, "LDA": 0.89}, "d33f_pm_per_V": {"r²SCAN+rVV10": -2.21, "r²SCAN": -1.72, "PBEsol": -2.2, "LDA": -2.85}, "C11_C22_C33_GPa": {"r²SCAN+rVV10": [420, 371, 397], "r²SCAN": [406, 375, 398], "PBEsol": [403, 360, 385], "LDA": [429, 376, 402]}, "C23_C13_C12_GPa": {"r²SCAN+rVV10": [144, 133, 186], "r²SCAN": [144, 126, 177], "PBEsol": [142, 131, 182], "LDA": [150, 146, 201]}, "C44_C55_C66_GPa": {"r²SCAN+rVV10": [83, 89, 132], "r²SCAN": [82, 85, 128], "PBEsol": [77, 83, 125], "LDA": [80, 89, 132]}, "gap_eV": {"r²SCAN+rVV10": 3.92, "r²SCAN": 3.98, "PBEsol": 3.51, "LDA": 3.48, "HSE06": 5.09}, "lattice_constants_A": {"r²SCAN+rVV10": [5.158, 4.957, 5.163], "r²SCAN": [5.174, 4.968, 5.175], "PBEsol": [5.146, 4.948, 5.152], "LDA": [5.101, 4.913, 5.116]}, "what_explains_them_in_r²SCAN+rVV10": {"volume_per_cation_site_A3": 33.0, "density_g_per_cm3": 6.134, "by_element": {"Zn": {"coordination": 5.1, "bond_A": 2.087, "bader_charge_e": 1.37, "mean_born_charge_e": 2.44, "shift_against_O_pm_per_MV_per_cm": 3.22, "shift_against_O_pm_per_percent_of_strain": -2.35}, "Zr": {"coordination": 6.7, "bond_A": 2.128, "bader_charge_e": 2.68, "mean_born_charge_e": 5.35, "shift_against_O_pm_per_MV_per_cm": 0.99, "shift_against_O_pm_per_percent_of_strain": -0.78}, "O": {"coordination": 3.4, "bond_A": 2.125, "bader_charge_e": -1.34, "mean_born_charge_e": -2.67}}, "mean_stress_in_the_plane_GPa": -9.2, "anions'_mean_polar_shift_A": 0.293, "vacancies'_and_guest_anions'_sites": [{"what": "anion vacancy", "bonded_sites": ["Zn", "Zr", "Zr"], "nearest_dopant_A": 2.0}], "effective_polar_frequency_per_cm": 311, "ions'_part_of_the_permittivity_33": {"linear": 24.5, "between fields of ±1 MV/cm": 24.8}, "with_the_ions_clamped": {"e33_C_per_m2": 0.65, "C33_GPa": 429}, "ions'_part_of_e33_C_per_m2": {"linear": -1.53, "between strains of ±0.5%": -1.53}}}, "tetragonal (P4₂/nmc)": {"orientation": "It has its fourfold axis along the film's normal.", "mean_static_permittivity": {"r²SCAN+rVV10": 44.5, "r²SCAN": 51.2, "PBEsol": 47.6, "LDA": 37.5}, "static_permittivity_normal_to_the_film": {"r²SCAN+rVV10": 18.7, "r²SCAN": 18.6, "PBEsol": 20.1, "LDA": 20.7}, "static_permittivity's_principal_values": {"r²SCAN+rVV10": [18.7, 51.2, 63.6], "r²SCAN": [18.6, 58.8, 76.3], "PBEsol": [20.1, 54.7, 68.1], "LDA": [20.7, 42.2, 49.6]}, "mean_optical_permittivity": {"r²SCAN+rVV10": 5.06, "r²SCAN": 5.02, "PBEsol": 5.53, "LDA": 5.54}, "gap_eV": {"r²SCAN+rVV10": 4.32, "r²SCAN": 4.37, "PBEsol": 3.86, "LDA": 3.81, "HSE06": 5.49}, "lattice_constants_A": {"r²SCAN+rVV10": [5.158, 4.957, 5.211], "r²SCAN": [5.174, 4.968, 5.238], "PBEsol": [5.146, 4.948, 5.191], "LDA": [5.101, 4.913, 5.122]}, "share_of_Hf_and_Zr_with_eight_bonds_of_those_that_vacancies_allow": {"r²SCAN+rVV10": 1.0, "r²SCAN": 1.0, "PBEsol": 1.0, "LDA": 1.0}, "what_explains_them_in_r²SCAN+rVV10": {"angles_deg": [90.1, 89.9, 90.0], "volume_per_cation_site_A3": 33.31, "density_g_per_cm3": 6.077, "by_element": {"Zn": {"coordination": 3.7, "bond_A": 1.976, "bader_charge_e": 1.36, "mean_born_charge_e": 2.36, "shift_against_O_pm_per_MV_per_cm": 0.65}, "Zr": {"coordination": 6.6, "bond_A": 2.146, "bader_charge_e": 2.69, "mean_born_charge_e": 5.42, "shift_against_O_pm_per_MV_per_cm": 0.53}, "O": {"coordination": 3.3, "bond_A": 2.142, "bader_charge_e": -1.35, "mean_born_charge_e": -2.7}}, "mean_stress_in_the_plane_GPa": -2.8, "anions'_mean_tetragonal_shift_along_a_b_c_A": [0.02, 0.02, 0.26], "vacancies'_and_guest_anions'_sites": [{"what": "anion vacancy", "bonded_sites": ["Zn", "Zr", "Zr", "Zr"], "nearest_dopant_A": 2.1}], "effective_polar_frequency_per_cm": 218, "ions'_part_of_the_permittivity_33": {"linear": 14.0, "between fields of ±1 MV/cm": 14.0}}}, "monoclinic (P2₁/c)": {"orientation": "It has its long axis (when stress-free) along the film's normal and its twofold axis in the film's plane.", "mean_static_permittivity": {"r²SCAN+rVV10": 18.7, "r²SCAN": 19.0, "PBEsol": 19.5, "LDA": 18.5}, "static_permittivity_normal_to_the_film": {"r²SCAN+rVV10": 16.1, "r²SCAN": 16.3, "PBEsol": 16.6, "LDA": 15.8}, "static_permittivity's_principal_values": {"r²SCAN+rVV10": [15.8, 19.6, 20.6], "r²SCAN": [16.0, 20.2, 20.9], "PBEsol": [16.4, 20.5, 21.6], "LDA": [15.6, 19.3, 20.5]}, "mean_optical_permittivity": {"r²SCAN+rVV10": 4.87, "r²SCAN": 4.84, "PBEsol": 5.29, "LDA": 5.29}, "gap_eV": {"r²SCAN+rVV10": 4.13, "r²SCAN": 4.15, "PBEsol": 3.57, "LDA": 3.56, "HSE06": 5.26}, "lattice_constants_A": {"r²SCAN+rVV10": [5.158, 4.957, 5.367], "r²SCAN": [5.174, 4.968, 5.399], "PBEsol": [5.146, 4.948, 5.373], "LDA": [5.101, 4.913, 5.325]}, "what_explains_them_in_r²SCAN+rVV10": {"angles_deg": [97.9, 89.9, 90.0], "volume_per_cation_site_A3": 33.98, "density_g_per_cm3": 5.957, "by_element": {"Zn": {"coordination": 5.5, "bond_A": 2.102, "bader_charge_e": 1.37, "mean_born_charge_e": 2.47, "shift_against_O_pm_per_MV_per_cm": 0.79}, "Zr": {"coordination": 6.6, "bond_A": 2.12, "bader_charge_e": 2.67, "mean_born_charge_e": 5.29, "shift_against_O_pm_per_MV_per_cm": 0.45}, "O": {"coordination": 3.4, "bond_A": 2.119, "bader_charge_e": -1.34, "mean_born_charge_e": -2.64}}, "mean_stress_in_the_plane_GPa": -9.2, "vacancies'_and_guest_anions'_sites": [{"what": "anion vacancy", "bonded_sites": ["Zn", "Zr", "Zr"], "nearest_dopant_A": 2.0}], "effective_polar_frequency_per_cm": 365, "ions'_part_of_the_permittivity_33": {"linear": 11.4, "between fields of ±1 MV/cm": 11.4}}}}, "changes": {"from": "ZrO2 with Zn on 3.12% of the cation sites and compensating vacancies on 1.56% of the O sites, as a (001) film at 0% biaxial strain", "the polar phase's static permittivity normal to the film": {"r²SCAN+rVV10": 1.7, "r²SCAN": 0.5, "PBEsol": 1.3, "LDA": 2.1, "methods_agree_on_the_sign": "yes"}, "the polar phase's e33, in C/m²": {"r²SCAN+rVV10": 0.63, "r²SCAN": 0.63, "PBEsol": 0.58, "LDA": 0.52, "methods_agree_on_the_sign": "yes"}, "the polar phase's d33 with its plane clamped, in pm/V": {"r²SCAN+rVV10": 1.89, "r²SCAN": 1.8, "PBEsol": 1.78, "LDA": 1.68, "methods_agree_on_the_sign": "yes"}, "the monoclinic phase's static permittivity normal to the film, with its long axis (when stress-free) along the film's normal and its twofold axis in the film's plane": {"r²SCAN+rVV10": -0.4, "r²SCAN": -0.7, "PBEsol": -0.6, "LDA": -0.4, "methods_agree_on_the_sign": "yes"}}, "r²SCAN+rVV10_structure_of_the_polar_phase": {"cell_A": [[10.317, 0.0, 0.0], [0.0, 9.915, 0.0], [-0.011, -0.004, 10.326]], "fractional_positions": {"Zn": "0.9736 0.9775 0.9857", "Zr": "0.9825 0.9905 0.5049; 0.0139 0.7619 0.7543; 0.0150 0.7622 0.2510; 0.9854 0.4867 0.9992; 0.9832 0.4943 0.5023; 0.0157 0.2583 0.7468; 0.0097 0.2634 0.2642; 0.7667 0.9891 0.7504; 0.7725 0.9889 0.2473; 0.7355 0.7603 0.0019; 0.7333 0.7605 0.5006; 0.7666 0.4897 0.7519; 0.7654 0.4929 0.2484; 0.7388 0.2534 0.0023; 0.7328 0.2583 0.4997; 0.4823 0.9885 0.0014; 0.4827 0.9898 0.5007; 0.5159 0.7599 0.7505; 0.5161 0.7617 0.2521; 0.4898 0.4940 0.9989; 0.4835 0.4912 0.4981; 0.5187 0.2591 0.7487; 0.5173 0.2584 0.2497; 0.2627 0.9880 0.7549; 0.2621 0.9888 0.2525; 0.2292 0.7630 0.0035; 0.2326 0.7603 0.5019; 0.2652 0.4956 0.7475; 0.2647 0.4916 0.2440; 0.2508 0.2624 0.9876; 0.2360 0.2596 0.4985", "O": "0.8646 0.8488 0.8720; 0.8795 0.8506 0.6246; 0.8692 0.8550 0.3769; 0.8741 0.8416 0.1293; 0.9368 0.5845 0.8183; 0.8137 0.5883 0.5687; 0.9335 0.5887 0.3190; 0.8136 0.5821 0.0620; 0.8717 0.3475 0.8759; 0.8801 0.3535 0.6244; 0.8669 0.3559 0.3773; 0.8862 0.3529 0.1279; 0.9373 0.0840 0.7955; 0.8102 0.0853 0.5626; 0.9366 0.0882 0.3224; 0.8440 0.0945 0.0706; 0.6162 0.8963 0.8766; 0.6295 0.8969 0.6252; 0.6194 0.8983 0.3749; 0.6306 0.9000 0.1248; 0.6837 0.6604 0.8165; 0.5628 0.6634 0.5651; 0.6838 0.6621 0.3178; 0.5649 0.6636 0.0704; 0.6216 0.3946 0.8747; 0.6313 0.3971 0.6243; 0.6178 0.3963 0.3738; 0.6353 0.3937 0.1235; 0.6847 0.1593 0.8205; 0.5637 0.1621 0.5677; 0.6874 0.1627 0.3132; 0.5686 0.1580 0.0679; 0.3674 0.8531 0.8770; 0.3793 0.8545 0.6272; 0.3687 0.8527 0.3767; 0.3799 0.8538 0.1262; 0.4357 0.5891 0.8164; 0.3148 0.5888 0.5670; 0.4329 0.5873 0.3134; 0.3131 0.5839 0.0632; 0.3738 0.3582 0.8696; 0.3821 0.3539 0.6227; 0.3664 0.3547 0.3703; 0.3882 0.3546 0.1200; 0.4299 0.0932 0.8242; 0.3133 0.0887 0.5704; 0.4334 0.0889 0.3188; 0.3040 0.0884 0.0685; 0.1164 0.8970 0.8803; 0.1294 0.8974 0.6286; 0.1183 0.8967 0.3796; 0.1294 0.8952 0.1299; 0.1842 0.6644 0.8192; 0.0651 0.6628 0.5707; 0.1856 0.6605 0.3197; 0.0696 0.6499 0.0772; 0.1231 0.3972 0.8739; 0.1324 0.3968 0.6231; 0.1173 0.4000 0.3734; 0.1305 0.3602 0.1192; 0.1814 0.1607 0.8234; 0.0639 0.1664 0.5606; 0.1815 0.1621 0.3139"}}, "notes_on_the_results": {"doubts": ["The methods disagree widely on the polar phase's e33, in C/m²: from -1.15 to -0.68."]}, "run_times": ["one phase's search with PET-MAD, and its r²SCAN+rVV10 relaxations in our DFT code, 6 runs (95 atoms): 318 to 1,210 s each on 8 vCPUs (AMD EPYC).", "one phase's r²SCAN+rVV10 relaxations in our DFT code as a clamped film, with starts and steps from PET-MAD, 3 runs (95 atoms): 116 to 295 s each on 8 vCPUs (AMD EPYC).", "r²SCAN+rVV10 relaxations and responses to fields and strains, for 3 phases, in our DFT code (95 atoms): 2,108 s on 16 vCPUs (AMD EPYC).", "the phases relaxed again in r²SCAN, in our DFT code, with steps from PET-MAD (95 atoms): 134 s on 8 vCPUs (AMD EPYC).", "r²SCAN relaxations and responses to fields and strains, for 3 phases, in our DFT code (95 atoms): 4,891 s on 16 vCPUs (Intel Xeon).", "the phases relaxed again in PBEsol, in our DFT code, with steps from PET-MAD (95 atoms): 83 s on 8 vCPUs (AMD EPYC).", "PBEsol relaxations and responses to fields and strains, for 3 phases, in our DFT code (95 atoms): 2,612 s on 16 vCPUs (Intel Xeon).", "the phases relaxed again in LDA, in our DFT code, with steps from PET-MAD (95 atoms): 134 s on 8 vCPUs (AMD EPYC).", "LDA relaxations and responses to fields and strains, for 3 phases, in our DFT code (95 atoms): 2,489 s on 16 vCPUs (Intel Xeon).", "HSE06 single points in our DFT code, with a search for lower electronic states (95 atoms): 23 s on one H100."]}